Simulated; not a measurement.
{"formula": "C3H3Br2Cu2N3", "space_group": "P6_3mc", "property": "refractive index and optical absorption", "method": {"name": "r²SCAN+rVV10 by independent particles, moved to HSE06's gap, without excitons, local fields, phonons or spin–orbit coupling", "program": "dft", "known_error": "In our tests on 54 crystals with direct gaps over 1.2 eV, it missed the refractive index measured below the gap by 3% on average, while Abbe numbers were about a quarter too high, and absorption near the edge was often only half the measured."}, "notes": ["The onsets share the error of HSE06's gap. In our tests on 80 compounds of Cu or Ag, HSE06 missed the measured gap by 0.35 eV on average, and was usually too narrow.", "The remaining notes are on the crystal's structure and ground state.", "r²SCAN binds monovalent Cu in halides too weakly against divalent Cu and the metal, by 0.3 to 0.5 eV for each Cu atom in our tests against measurement. So it makes the real CuCl, CuBr and CuI unstable, and halides with less Cu too stable.", "r²SCAN+rVV10 puts Cu's and Ag's filled d levels too high, so such a compound's gap is typically 0.6 to 1.1 eV too narrow, and can close."], "caution": "Some of these results are doubtful; see the notes after them.", "values": {"refractive_index_at_long_wavelengths": 2.1, "electronic_permittivity": 4.42, "refractive_index_at_589_nm": 2.45, "refractive_index_at_589_nm_by_polarisation": {"across c": 2.49, "along c": 2.36}, "birefringence_at_long_wavelengths": 0.072, "birefringence_at_589_nm": 0.129, "abbe_number": null, "onset_of_direct_absorption_at_1_per_μm_eV": 2.01, "onset_above_band_gap_eV": 0.04, "onset_of_direct_absorption_at_10_per_μm_eV": 2.41, "direct_absorption_at_589_nm_per_μm": 4.3, "efficiency_of_an_ideal_solar_cell_0.5_μm_thick_by_direct_absorption_percent": 21.5}, "structure": {"cell": {"a": 14.071, "c": 6.31}, "sites": [["Cu", "6c", 0.0988, 0.9012, 0], ["Cu", "6c", 0.4649, 0.5351, 0.4847], ["C", "6c", 0.2416, 0.7584, 0.472], ["C", "12d", 0.1081, 0.3775, 0.238], ["N", "6c", 0.1672, 0.8328, 0.1625], ["N", "12d", 0.1424, 0.4521, 0.3929], ["H", "6c", 0.2684, 0.7316, 0.6094], ["H", "12d", 0.0267, 0.3487, 0.1738], ["Br", "6c", 0.095, 0.905, 0.622], ["Br", "6c", 0.4404, 0.5596, 0.8747]], "relaxed_in": "r²SCAN+rVV10", "starting_structure": "a measured one from the Crystallography Open Database"}, "ground_state": {"method": "r²SCAN+rVV10", "program": "dft", "energy_above_hull_meV_per_atom": 186, "magnetic_order": "none"}, "notes_on_the_results": {"notes": ["Every transition is moved up by 1.06 eV, which makes the least direct gap 2.00 eV, as in HSE06. That is also its band gap, to within 0.02 eV.", "The transition across r²SCAN+rVV10's least direct gap, at Γ, is forbidden or nearly so: its Kane energy 2|p|²/m is under 0.01 eV. No transition at that point up to 3.0 eV higher has a mean Kane energy of 1 eV.", "The polarisations' onsets lie close together: their spread, from where one reaches 1 per μm to where all do, is 0.07 eV.", "Up to 9 eV, the mean ε₂, smoothed by 0.1 eV, has peaks of 4.8 at 2.9 eV, 1.5 at 5.2 eV, 1.6 at 6.3 eV and 6.1 at 7.7 eV.", "Light of 589 nm lies above the direct gap, so the index there is the real part of a complex one, which we haven't tested and which can change fast with the wavelength. The mean index rises by 0.4006 from 656 to 486 nm, for an Abbe number of 3.6, which doesn't count, since the crystal absorbs at or near those wavelengths.", "Sunlight (AM1.5G) offers 15.0 mA/cm² above the band gap of 1.98 eV, of which a film 500 nm thick on a mirror, with no reflection at its front, absorbs 13.9. With only the radiative loss of a perfect absorber with that gap, a film's efficiency would be 21.5%. That is as uncertain as the absorption near the edge.", "The shift exceeds the gap that it corrects, so the strength of the absorption near the edge is uncertain. Local fields, which are strong in a molecule or a molecular ion, would lower the index most along its bonds, and can halve the birefringence."]}, "run_times": {"this_property": ["HSE06 single point with band energies (78 atoms, 12 k-points, bands at 1 k-point): 2.3 min on 32 vCPUs (Intel Xeon).", "r²SCAN+rVV10 single point with independent-particle optics (78 atoms, 54 k-points, 477 bands, k·p interpolation between the k-points): 2.3 min on 16 vCPUs (AMD EPYC).", "r²SCAN+rVV10 single point with independent-particle optics (78 atoms, 54 k-points, 1 k-point for the optics, 99 empty bands): 1.7 min on 16 vCPUs (AMD EPYC).", "Together these used 2.3 vCPU-hours."]}}